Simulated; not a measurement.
{"formula": "ZrPd2Zn3", "space_group": "P6/mmm", "property": "plasma frequency and Fermi velocity", "method": {"name": "r²SCAN", "program": "The DFT code and BoltzTraP2 26.3.1", "known_error": "In our tests on 28 metals, its plasma frequencies missed the measured ones by 13% in the median and were mostly too high, most of all in the magnets Fe and FeSn, at 1.7 and 2.6 times the measured."}, "notes": ["BoltzTraP2 interpolated the bands from 168 irreducible k-points. The sums over the Fermi surface are at 300 K, without spin–orbit coupling. The plasma frequency is Drude's, unscreened. All electrons are taken to have one mean free path λ, which isn't calculated. Correlations that make electrons heavier are left out."], "structure": {"cell": {"a": 5.043, "c": 4.32}, "sites": [["Zr", "1a", 0, 0, 0], ["Pd", "2c", "1/3", "2/3", 0], ["Zn", "3g", 0.5, 0, 0.5]], "relaxed_in": "r²SCAN", "starting_structure": "a calculated one from the Alexandria database"}, "values": {"plasma_frequency_eV": 4.55, "rms_fermi_velocity_1e5_m_per_s": 4.5, "resistivity_times_mean_free_path_1e-16_ohm_m2": 12.6, "lowest_plasma_frequency_eV": 4.0, "highest_plasma_frequency_eV": 5.5, "resistivity_times_mean_free_path_along_best_axis_1e-16_ohm_m2": 9.43, "resistivity_times_mean_free_path_along_worst_axis_1e-16_ohm_m2": 15.1}, "ground_state": {"method": "r²SCAN", "program": "dft", "energy_above_hull_meV_per_atom": 17, "magnetic_order": "none"}, "notes_on_the_results": {"notes": ["The plasma frequency is 4.00 eV in the ab plane and 5.50 along c, with a root mean square of 4.55. On their own k-mesh, these sums have 0.62 states per eV and atom at the Fermi level.", "The resistivity times λ is 15.1 × 10⁻¹⁶ Ω m² in the ab plane and 9.43 along c, with a harmonic mean of 12.6."]}, "run_times": {"this_property": ["r²SCAN single point with band energies, 3 runs (6 atoms, 576 k-points): from 9 s (bands at 72 k-points) to 19 s (bands at 320 k-points) on 4 vCPUs (AMD EPYC), summing to 43 s.", "BoltzTraP2, band interpolation and Boltzmann transport, 2 runs (6 atoms, 4 bands): 8 s (72 irreducible k-points) and 10 s (168 irreducible k-points) on 4 vCPUs (AMD EPYC).", "Together these used 4.1 vCPU-minutes."]}}